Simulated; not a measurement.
{"formula": "TiW7", "space_group": "Im-3m", "property": "vacancy", "of": {"defect": "W vacancy", "site": ["W", "8c", 0.25, 0.25, 0.25], "charge": 0}, "method": {"name": "r²SCAN supercell, relaxed in a fixed cell", "program": "dft", "known_error": "In 25 pure metals the vacancy's energy was 0.3 eV from the measured one on average and up to 1.1 eV off; no alloy or metallic compound was checked, and of magnetic compounds only two oxides, whose O vacancies were 0.3 and 0.9 eV too high."}, "notes": ["It is in a supercell of 64 atoms that repeats every 11.0 Å.", "In the compound the chemical potential of W is at most its element's, and wherever it is lower, the vacancy costs less by as much.", "An element's sites are numbered in the order in which the structure lists them.", "The values leave out spin–orbit coupling."], "values": {"formation_energy_with_its_atom_put_in_its_element_eV": 3.98, "the_same_with_no_atom_moved_eV": 4.12, "element_as": "bcc W (space group Im-3m)", "change_of_net_moment_muB": 0.0}, "structure": {"cell": {"a": 6.325}, "sites": [["Ti", "2a", 0, 0, 0], ["W", "6b", 0, 0.5, 0.5], ["W", "8c", 0.25, 0.25, 0.25]], "relaxed_in": "r²SCAN", "starting_structure": "an ordered model of a disordered alloy, made by putting other elements into a structure from the Materials Project or the Crystallography Open Database and relaxing it with the learned potential PET-OMat"}, "ground_state": {"method": "r²SCAN", "program": "dft", "energy_above_hull_meV_per_atom": 7, "magnetic_order": "none"}, "notes_on_the_results": {"notes": ["Of the sites that DFT relaxed, the cheapest is W2.", "Relaxing moves the nearest atoms: 2 Ti by 0.08 Å inwards on average; 12 W by 0.02 Å inwards on average.", "The final run's finer k-points raised the vacancy's energy by 0.23 eV, which is included. A learned potential (PET-OMat) gave DFT its first guesses, and found no other low minimum by pushing the atoms around this vacancy. Also relaxed: W1, 0.69 eV higher (its largest move is W's 0.04 Å). That comparison is only on the relaxation's coarser k-points.", "The remaining notes are on the crystal's structure and ground state.", "The crystal lies 7 meV per atom above another structure of this formula, one from OQMD in space group P4/mmm."]}, "run_times": {"this_property": ["The learned potential PET-OMat, relaxations of a supercell with a vacancy (63 atoms, 2 defect positions): 29 s on 16 vCPUs (AMD EPYC).", "r²SCAN relaxation in a fixed cell, 3 runs (3×3×3 k-mesh): from 31 s (64 atoms, 4 steps) to 75 s (63 atoms, 6 steps) on 16 vCPUs (AMD EPYC), summing to 2.4 min.", "r²SCAN single point, 7 runs (63 atoms): from 23 s (3×3×3 k-mesh) to 2.8 min (6×6×6 k-mesh) on 16 vCPUs (AMD EPYC), summing to 7.0 min.", "r²SCAN single point, 2 runs (8 atoms): 7 s (6×6×6 k-mesh) and 13 s (12×12×12 k-mesh) on 4 vCPUs (AMD EPYC).", "Together these used 2.7 vCPU-hours.", "Its runs, timed or not, include those on the perfect crystal, but not any shared ones behind its element's energy."]}}